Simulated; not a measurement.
{"formula": "Ti2BiS", "space_group": "R3m", "property": "plasma frequency and Fermi velocity", "method": {"name": "r²SCAN", "program": "The DFT code and BoltzTraP2 26.3.1", "known_error": "In our tests on 28 metals, its plasma frequencies missed the measured ones by 13% in the median and were mostly too high, most of all in the magnets Fe and FeSn, at 1.7 and 2.6 times the measured."}, "notes": ["BoltzTraP2 interpolated the bands from 290 irreducible k-points. The sums over the Fermi surface are at 300 K, without spin–orbit coupling. The plasma frequency is Drude's, unscreened. All electrons are taken to have one mean free path λ, which isn't calculated. Correlations that make electrons heavier are left out."], "values": {"plasma_frequency_eV": 3.78, "rms_fermi_velocity_1e5_m_per_s": 3.62, "resistivity_times_mean_free_path_1e-16_ohm_m2": 13.7, "lowest_plasma_frequency_eV": 3.76, "highest_plasma_frequency_eV": 3.81, "resistivity_times_mean_free_path_along_best_axis_1e-16_ohm_m2": 13.2, "resistivity_times_mean_free_path_along_worst_axis_1e-16_ohm_m2": 14.8}, "structure": {"cell": {"a": 3.605, "c": 19.785}, "sites": [["Ti", "3a", 0, 0, 0], ["Ti", "3a", 0, 0, 0.21], ["Bi", "3a", 0, 0, 0.437], ["S", "3a", 0, 0, 0.606]], "relaxed_in": "r²SCAN", "starting_structure": "a calculated one from the Alexandria database"}, "ground_state": {"method": "r²SCAN", "program": "dft", "energy_above_hull_meV_per_atom": 107, "magnetic_order": "none"}, "notes_on_the_results": {"notes": ["The plasma frequency is 3.76 eV in the ab plane and 3.81 along c, with a root mean square of 3.78. On their own k-mesh, these sums have 0.77 states per eV and atom at the Fermi level.", "The resistivity times λ is 13.2 × 10⁻¹⁶ Ω m² in the ab plane and 14.8 along c, with a harmonic mean of 13.7."]}, "run_times": {"this_property": ["r²SCAN single point with band energies, 3 runs (4 atoms, 722 k-points): from 21 s (bands at 132 k-points) to 33 s (bands at 320 k-points) on 4 vCPUs (Intel Xeon), summing to 83 s.", "BoltzTraP2, band interpolation and Boltzmann transport, 2 runs (4 atoms): 3 s (3 bands, 132 irreducible k-points) and 3 s (4 bands, 290 irreducible k-points) on 4 vCPUs (Intel Xeon).", "Together these used 5.9 vCPU-minutes."]}}